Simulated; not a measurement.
{"material": "amorphous SiO₂/largely crystalline HfO₂ with an oxide layer of 75% La and 25% Lu", "family": "dipole layers between amorphous silica and largely crystalline hafnia", "design": {"dopant": "Lu", "codopant": "La", "share": 75}, "added_cations_1e14_per_cm2": {"La": 5.44, "Lu": 1.81}, "method": "Learned potentials made this structure. NEP89 quenched the two films, and PET-MAD relaxed them, and then, with every mass set to 25 u, melted the middle of the stack at 5000 K, held it at 3200 K for 4.5 ps, cooled it to 1400 K in 9 ps and then to 100 K, and relaxed it. r²SCAN at 500 eV (PAW, Γ point, dipole correction) then relaxed it for up to 12 steps, towards 0.12 eV/Å. Atoms tagged 0 stayed where the potentials put them, and those tagged 2 moved as one body. The undoped stacks' and crystalline oxides' values were calculated beforehand in the DFT code, with the same PAW files. A threshold shift is the vacuum step of a blank, which is the same stack with a layer of HfO₂, less this stack's.", "check_against_measurements": "This method missed its check: for six elements, differences between mean shifts were 0.32 V off, where 0.25 was allowed and predicting no change gives 0.44. That supports a large change's direction, and not its size. The other quantities are unchecked. No measured shift was compared for Lu.", "limits": "There is no silicon channel, gate metal or fixed charge, and the layer was put at the interface by hand. The potentials have no explicit long-range electrostatics. PET-MAD's energies favour large dipoles more than r²SCAN's do, so it probably exaggerates differences between layers. The slab's free faces can set its gap. The melt's height is fixed by an assumed volume for each oxide, which the added thickness mostly repeats.", "note": "This is one small glass. Its step scatters from glass to glass by 0.6 to 1.2 V, depending on the layer, so only the mean of many is a prediction. A state's shares are as the DFT code divides it among the atoms, and another division would give other shares.", "zero_of_the_shifts": "The blank only adds HfO₂ to HfO₂, which should shift nothing, yet its vacuum step lies 0.26 ± 0.05 V from that of the stack with no layer, for an unknown cause. So the zero of these shifts is unsure by about that much, and those from the blank were mostly more negative than the measured ones.", "threshold_shift_of_all_cells_V": {"mean": -0.518, "standard_error": 0.065, "cells": 128, "mean_from_the_stack_with_no_layer": -0.254}, "r2SCAN": {"vacuum_step_hafnia_less_silica_eV": -0.547, "slab_gap_eV": 3.97, "highest_filled_state_shares": {"Si": 0.0, "O": 0.94, "Hf": 0.05, "Lu": 0.0, "La": 0.01}, "lowest_empty_state_shares": {"Si": 0.0, "O": 0.1, "Hf": 0.05, "Lu": 0.0, "La": 0.85}, "threshold_shift_V": -0.693, "largest_force_left_eV_per_angstrom": 0.088, "dopants": {"La": {"effective_coordination_number": 5.31, "oxygen_bond_angstrom": 2.411, "share_of_its_oxygens_on_Si": 0.38, "share_of_its_oxygens_on_Hf": 0.69}, "Lu": {"effective_coordination_number": 4.74, "oxygen_bond_angstrom": 2.181, "share_of_its_oxygens_on_Si": 0.64, "share_of_its_oxygens_on_Hf": 0.64}}, "Si_O_Si_bridges": 39, "oxygens_on_one_Si": 18, "O_O_bonds": 0}, "structure_from_the_learned_potentials": {"cell_angstrom": [10.5, 10.5, 29.0], "elements": "Si Si O O O O Si Si O Si Si Si O O Si O O O O O Si Si Si O Si Si O O Si Si O Si O O O O O Si Si O O O O O O O O O O O Si O Si O O O Si O O O Si O O O O O O O O Si Si O O O O O Hf Hf Hf O O O Hf O O O O O Hf O Hf O Hf O O O O Hf O O Hf O Hf Hf Hf O O Hf Hf O Hf O O O O O Hf O O O O O Hf Hf Hf O Hf O Hf O O O O O O Hf O O O O O Hf O Hf O Lu O O La O O O O O La La La O La O Lu O La O", "tags": "11101110100010000010101010011111000100001110011001001010010111100110010111211111121212222121212112221222111211222212111221212112221111222222112111111111111111111111", "positions_angstrom": [[0.432, 1.196, 10.504], [8.122, 1.077, 8.993], [1.726, 5.868, 9.519], [2.651, 1.291, 7.011], [2.383, 0.296, 13.098], [9.642, 7.601, 15.224], [0.978, 0.837, 13.645], [8.625, 1.405, 5.902], [7.142, 7.231, 14.611], [2.862, 2.906, 6.942], [1.826, 6.92, 8.295], [10.411, 3.842, 5.852], [1.459, 7.451, 14.007], [6.499, 3.457, 7.175], [7.624, 4.631, 7.219], [4.256, 3.054, 6.02], [7.015, 5.874, 6.395], [8.949, 10.359, 5.479], [7.569, 9.508, 13.38], [7.37, 8.236, 5.354], [4.519, 4.65, 14.376], [3.783, 0.12, 7.049], [2.795, 3.03, 9.929], [3.461, 9.398, 6.018], [7.291, 7.959, 13.105], [7.291, 8.768, 8.56], [8.755, 1.414, 7.545], [7.783, 9.051, 16.561], [3.721, 9.968, 12.603], [7.641, 3.908, 10.056], [0.192, 1.235, 12.164], [2.957, 7.202, 13.4], [2.096, 7.242, 5.148], [6.136, 8.044, 7.67], [7.091, 1.838, 5.416], [2.905, 6.759, 11.792], [9.135, 4.276, 6.765], [0.604, 6.722, 5.636], [6.324, 7.329, 6.206], [3.176, 3.6, 8.4], [2.973, 4.29, 11.0], [9.456, 0.876, 9.924], [7.31, 2.324, 9.641], [7.843, 4.937, 8.783], [9.776, 2.42, 5.27], [7.302, 7.938, 9.9], [1.467, 0.095, 10.022], [1.421, 3.504, 6.435], [3.222, 7.095, 7.471], [0.263, 8.004, 17.873], [3.409, 7.758, 5.993], [8.639, 8.682, 7.601], [8.126, 7.626, 15.856], [4.869, 7.239, 5.484], [1.801, 8.329, 9.118], [10.0, 7.893, 5.371], [8.78, 8.806, 5.952], [3.497, 9.381, 11.054], [7.026, 10.352, 8.808], [6.247, 4.404, 10.706], [1.986, 5.584, 11.099], [3.728, 8.604, 13.523], [1.175, 2.605, 10.087], [5.224, 0.85, 6.824], [3.758, 9.966, 8.51], [3.817, 1.951, 10.458], [5.982, 7.529, 12.301], [0.204, 5.249, 5.015], [0.657, 6.54, 7.253], [2.668, 9.594, 9.676], [5.748, 2.313, 6.303], [8.923, 3.912, 10.979], [3.556, 5.932, 14.184], [6.313, 2.334, 20.302], [7.863, 2.486, 23.979], [5.064, 4.494, 15.892], [10.303, 7.641, 19.69], [0.547, 2.534, 16.511], [2.595, 3.175, 18.733], [4.615, 2.556, 18.144], [3.688, 2.421, 20.318], [2.614, 5.99, 23.973], [7.25, 6.254, 18.717], [10.305, 2.489, 23.922], [9.005, 5.634, 19.436], [7.865, 5.984, 23.974], [2.607, 9.49, 23.977], [10.259, 7.741, 21.966], [9.01, 7.738, 23.552], [3.902, 3.135, 14.117], [6.423, 9.486, 22.452], [1.149, 2.551, 20.271], [9.011, 0.735, 23.554], [1.001, 6.06, 20.308], [7.536, 4.232, 22.163], [3.984, 0.416, 16.001], [6.185, 9.692, 20.363], [3.757, 0.737, 23.552], [5.009, 0.736, 21.968], [7.538, 0.733, 22.166], [10.425, 0.85, 19.707], [5.01, 7.735, 21.965], [3.757, 7.738, 23.549], [3.76, 4.238, 23.554], [4.865, 0.818, 19.835], [5.943, 0.321, 18.054], [0.804, 1.151, 17.897], [1.174, 5.99, 22.446], [7.267, 9.4, 18.646], [3.683, 9.796, 19.043], [6.423, 5.984, 22.451], [7.537, 7.737, 22.164], [5.009, 4.236, 21.969], [10.261, 0.737, 21.966], [0.676, 9.473, 20.277], [10.306, 5.99, 23.919], [10.16, 6.568, 13.457], [7.917, 6.335, 16.816], [5.811, 4.664, 13.403], [2.287, 7.741, 22.158], [2.288, 0.74, 22.161], [6.451, 2.108, 15.794], [6.422, 2.483, 22.452], [5.172, 4.007, 19.839], [1.171, 9.49, 22.447], [9.18, 2.595, 19.683], [4.44, 2.356, 16.042], [10.301, 9.49, 23.922], [1.174, 2.489, 22.449], [2.612, 2.49, 23.978], [3.475, 4.913, 19.184], [2.553, 2.944, 16.679], [5.899, 5.976, 20.295], [6.614, 4.382, 18.411], [5.048, 9.486, 23.92], [9.01, 4.234, 23.55], [5.054, 2.486, 23.926], [5.056, 5.99, 23.925], [7.859, 9.486, 23.985], [2.288, 4.239, 22.163], [9.076, 2.648, 16.34], [10.291, 4.224, 19.843], [10.26, 4.235, 21.964], [4.347, 9.422, 17.181], [8.654, 7.274, 12.484], [9.843, 3.352, 12.719], [2.93, 8.245, 16.693], [9.56, 4.888, 14.188], [5.582, 6.62, 10.432], [8.053, 2.548, 13.464], [8.287, 7.928, 19.487], [0.247, 10.327, 14.684], [8.75, 0.193, 18.833], [0.704, 3.949, 18.051], [7.508, 2.247, 18.089], [3.935, 7.413, 19.827], [7.427, 4.318, 15.136], [0.7, 5.38, 12.049], [8.057, 0.645, 14.73], [5.723, 7.89, 18.199], [0.973, 8.614, 16.006], [4.991, 0.395, 12.77], [5.356, 2.545, 12.105], [0.786, 2.294, 14.379]]}, "structure_after_r2SCAN": {"cell_angstrom": [10.5, 10.5, 29.0], "elements": "Si Si O O O O Si Si O Si Si Si O O Si O O O O O Si Si Si O Si Si O O Si Si O Si O O O O O Si Si O O O O O O O O O O O Si O Si O O O Si O O O Si O O O O O O O O Si Si O O O O O Hf Hf Hf O O O Hf O O O O O Hf O Hf O Hf O O O O Hf O O Hf O Hf Hf Hf O O Hf Hf O Hf O O O O O Hf O O O O O Hf Hf Hf O Hf O Hf O O O O O O Hf O O O O O Hf O Hf O Lu O O La O O O O O La La La O La O Lu O La O", "tags": "11101110100010000010101010011111000100001110011001001010010111100110010111211111121212222121212112221222111211222212111221212112221111222222112111111111111111111111", "positions_angstrom": [[0.434, 1.162, 10.435], [8.121, 1.062, 8.984], [1.758, 5.83, 9.479], [2.651, 1.291, 7.011], [2.384, 0.21, 13.033], [9.596, 7.601, 15.036], [0.992, 0.812, 13.531], [8.625, 1.405, 5.902], [7.107, 7.188, 14.39], [2.862, 2.906, 6.942], [1.826, 6.92, 8.295], [10.411, 3.842, 5.852], [1.425, 7.436, 13.873], [6.499, 3.457, 7.175], [7.624, 4.631, 7.219], [4.256, 3.054, 6.02], [7.015, 5.874, 6.395], [8.949, 10.359, 5.479], [7.619, 9.416, 13.046], [7.37, 8.236, 5.354], [4.426, 4.54, 14.283], [3.783, 0.12, 7.049], [2.795, 2.981, 9.904], [3.461, 9.398, 6.018], [7.292, 7.864, 12.869], [7.291, 8.768, 8.56], [8.755, 1.414, 7.545], [7.687, 8.972, 16.339], [3.748, 9.896, 12.59], [7.694, 3.878, 10.035], [0.187, 1.161, 12.08], [2.941, 7.142, 13.333], [2.096, 7.242, 5.148], [6.136, 8.044, 7.67], [7.091, 1.838, 5.416], [2.916, 6.721, 11.721], [9.135, 4.276, 6.765], [0.604, 6.722, 5.636], [6.324, 7.329, 6.206], [3.176, 3.6, 8.4], [2.985, 4.231, 10.972], [9.457, 0.828, 9.883], [7.308, 2.312, 9.611], [7.843, 4.937, 8.783], [9.776, 2.42, 5.27], [7.323, 7.921, 9.878], [1.468, 0.065, 9.969], [1.421, 3.504, 6.435], [3.222, 7.095, 7.471], [0.144, 7.837, 17.668], [3.409, 7.758, 5.993], [8.639, 8.682, 7.601], [8.072, 7.559, 15.644], [4.869, 7.239, 5.484], [1.805, 8.31, 9.121], [10.0, 7.893, 5.371], [8.78, 8.806, 5.952], [3.515, 9.343, 11.036], [7.026, 10.352, 8.808], [6.322, 4.371, 10.721], [2.01, 5.532, 11.056], [3.756, 8.523, 13.498], [1.177, 2.568, 10.019], [5.224, 0.85, 6.824], [3.758, 9.966, 8.51], [3.82, 1.886, 10.382], [5.925, 7.45, 12.148], [0.204, 5.249, 5.015], [0.657, 6.54, 7.253], [2.682, 9.574, 9.672], [5.748, 2.313, 6.303], [9.041, 3.848, 10.845], [3.477, 5.84, 14.105], [6.205, 2.144, 20.06], [7.73, 2.295, 23.731], [4.947, 4.344, 15.797], [10.179, 7.438, 19.471], [0.464, 2.303, 16.302], [2.502, 3.022, 18.516], [4.544, 2.388, 17.927], [3.581, 2.25, 20.08], [2.48, 5.799, 23.725], [7.149, 6.085, 18.468], [10.171, 2.298, 23.674], [8.915, 5.46, 19.174], [7.732, 5.793, 23.726], [2.473, 9.298, 23.728], [10.125, 7.55, 21.717], [8.876, 7.546, 23.304], [3.818, 3.034, 13.96], [6.289, 9.294, 22.204], [1.045, 2.36, 20.025], [8.877, 0.544, 23.306], [0.907, 5.867, 20.057], [7.402, 4.041, 21.914], [3.838, 0.236, 15.809], [6.072, 9.513, 20.126], [3.623, 0.546, 23.304], [4.875, 0.545, 21.719], [7.405, 0.542, 21.918], [10.326, 0.651, 19.471], [4.876, 7.544, 21.717], [3.623, 7.547, 23.301], [3.626, 4.047, 23.305], [4.743, 0.63, 19.603], [5.829, 0.133, 17.821], [0.69, 0.875, 17.648], [1.04, 5.799, 22.198], [7.165, 9.22, 18.442], [3.585, 9.603, 18.818], [6.29, 5.793, 22.203], [7.404, 7.546, 21.916], [4.875, 4.045, 21.721], [10.127, 0.546, 21.718], [0.563, 9.279, 20.052], [10.172, 5.798, 23.671], [10.13, 6.502, 13.336], [7.863, 6.252, 16.585], [5.733, 4.573, 13.33], [2.153, 7.55, 21.91], [2.155, 0.549, 21.912], [6.345, 1.955, 15.555], [6.289, 2.292, 22.204], [5.103, 3.822, 19.578], [1.037, 9.299, 22.198], [9.078, 2.404, 19.46], [4.336, 2.17, 15.84], [10.168, 9.299, 23.673], [1.04, 2.298, 22.2], [2.478, 2.298, 23.73], [3.401, 4.757, 18.941], [2.459, 2.734, 16.494], [5.797, 5.786, 20.037], [6.568, 4.2, 18.15], [4.914, 9.294, 23.671], [8.877, 4.043, 23.301], [4.92, 2.294, 23.678], [4.922, 5.798, 23.677], [7.725, 9.295, 23.736], [2.154, 4.048, 21.914], [8.996, 2.48, 16.117], [10.174, 4.034, 19.597], [10.126, 4.044, 21.715], [4.277, 9.235, 16.961], [8.64, 7.119, 12.287], [9.854, 3.308, 12.649], [2.844, 8.039, 16.584], [9.504, 4.844, 14.086], [5.6, 6.541, 10.28], [8.001, 2.489, 13.26], [8.169, 7.74, 19.272], [0.228, 10.39, 14.632], [8.642, 0.004, 18.635], [0.597, 3.733, 17.815], [7.411, 2.03, 17.866], [3.785, 7.182, 19.547], [7.355, 4.205, 15.022], [0.719, 5.314, 11.988], [7.951, 0.536, 14.467], [5.64, 7.707, 17.94], [0.919, 8.578, 15.89], [5.012, 0.329, 12.782], [5.382, 2.487, 12.026], [0.835, 2.304, 14.189]]}, "run_times": ["melt and quench of 2 cells with the learned potential PET-MAD, 64 runs (164 atoms): 2,238 to 6,788 s each on 4 vCPUs (AMD EPYC, Intel Xeon).", "r²SCAN relaxation, 128 runs (164 atoms): 142 to 1,430 s each on 16 vCPUs (AMD EPYC, Intel Xeon).", "HSE06 single point, 4 runs (164 atoms): 454 to 847 s each on 16 vCPUs (AMD EPYC, Intel Xeon)."]}